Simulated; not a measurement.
{"formula": "KAgInBr6", "space_group": "P312", "property": "magnetic ground state among collinear orders", "method": {"name": "r²SCAN+rVV10", "program": "dft", "known_error": "On oxides and halides that come out as metals without a U in our tests, it told rightly whether a magnet has a net moment or is an antiferromagnet in 25 of 44, and gave moments to 32 of 38 that have no magnetic order. Its competing phases and elements may have used any of our builds. Put on one zero, their energies agreed within 0.13 meV per atom in nine of ten, but about one magnetic run in fifty ended in another state."}, "notes": ["The moments are spins alone, and a site's is that within a sphere whose radius is about 0.4 of its atom's shortest bond.", "Without a U, r²SCAN+rVV10 can turn an insulating oxide or halide with moments into a metal.", "r²SCAN+rVV10 can give a metal moments that are too large, or that the real one lacks, and can choose the wrong order."], "caution": "Some of these results are doubtful; see the notes after them.", "structure": {"cell": {"a": 6.998, "c": 6.903}, "sites": [["K", "1a", 0, 0, 0], ["Ag", "1d", "1/3", "2/3", 0.5], ["In", "1f", "2/3", "1/3", 0.5], ["Br", "6l", 0.3772, 0.0059, 0.2713]], "relaxed_in": "r²SCAN+rVV10", "starting_structure": "a calculated one from the Alexandria database"}, "values": {"magnetic_order": "ferromagnetic", "kind_of_order_is_decided_in_this_method": false, "net_moment_μB_per_formula_unit": 1.0, "magnetisation_T": 0.04, "site_moments_μB": {"Ag": 0.29, "Br": 0.09}, "spin_polarisation_at_fermi_level_percent": -100, "whole_band_gap_of_the_insulating_spin_eV": 2.65, "list_of_orders": [{"order": "parallel spins", "energy_meV_per_magnetic_atom": 0}, {"order": "spins opposed in all of the Ag–Ag pairs at 6.90 Å and none at 7.00 Å", "energy_meV_per_magnetic_atom": 3.6}, {"order": "spins opposed in none of the Ag–Ag pairs at 6.90 Å and 1/3 at 7.00 Å", "energy_meV_per_magnetic_atom": 10.4}, {"order": "spins opposed in all of the Ag–Ag pairs at 6.90 Å and 2/3 at 7.00 Å", "energy_meV_per_magnetic_atom": 21}]}, "ground_state": {"method": "r²SCAN+rVV10", "program": "dft", "energy_above_hull_meV_per_atom": 63}, "notes_on_the_results": {"notes": ["By their coarse meshes of k-points, the list's energies can be several meV off.", "The polarisation is averaged over about 0.1 eV, and is negative since it favours the minority spin.", "The magnetic order is undecided, since the lowest states are too close to rank with confidence. One of them has opposed spins and no net moment, and the values are for another.", "This is the lowest state found from eight collinear starts. The list's distances and energies, per Ag, are from rougher runs with fewer k-points, on the structure relaxed from parallel spins. With the full k-points, and relaxed only where that promised a gain, the best other state lies 3.8 meV per Ag higher. The list leaves out further states, from +21 up.", "The Ag ions lie on a symmetry axis and, by a rough count from the net moment, may have their d level partly filled. Uniform strains that split it led to no clearly lower state, but no run started from a Jahn–Teller distortion that alternates from ion to ion. So r²SCAN+rVV10 could have missed a gap that needs such a distortion, or an order of the orbitals or charges.", "It is a half-metal, with its gap in the majority spin."]}}